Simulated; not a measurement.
{"formula": "K4Np3VS8", "space_group": "R-3m", "property": "magnetic ground state among collinear orders", "method": {"name": "r²SCAN+rVV10", "program": "dft", "known_error": "On compounds of Ce, Yb and the actinides in our tests, it told rightly whether a magnet has a net moment or is an antiferromagnet in 29 of 41, and gave moments to 30 of 43 that have no magnetic order."}, "notes": ["The moments are spins alone, and a site's is that within a sphere whose radius is about 0.4 of its atom's shortest bond.", "A label such as S1 counts that element's sites, in the structure's order.", "The values with spin–orbit coupling rest on a further run, with no atom moved and the spins started along c. All the others leave it out. A small change in an actinide's spin doesn't show that the coupling matters little.", "The polarisation is averaged over about 0.1 eV.", "A partly filled 5f shell has several states in r²SCAN, and a calculation can end in one that is up to 0.1 eV per atom above the lowest, with another gap and another ranking of the magnetic orders.", "The moments on neptunium are the spins alone, without the orbital moment, which opposes the spin and is usually as large or larger. The real moments on neptunium, and their order, may be quite different, or they may vanish.", "Without a U, r²SCAN+rVV10 can turn an insulating sulfide or selenide with moments into a metal, as r²SCAN did GaV₄S₈ in our tests, though most such metals had no gap in HSE06 either.", "r²SCAN+rVV10 can give a metal moments that are too large, or that the real one lacks, and can choose the wrong order."], "caution": "Some of these results are doubtful; see the notes after them.", "structure": {"cell": {"a": 7.998, "c": 21.874}, "sites": [["K", "3a", 0, 0, 0], ["K", "9e", 0.5, 0, 0], ["Np", "9d", 0.5, 0, 0.5], ["V", "3b", 0, 0, 0.5], ["S", "6c", 0, 0, 0.237], ["S", "18h", 0.1606, 0.8394, 0.5669]], "relaxed_in": "r²SCAN+rVV10", "starting_structure": "a calculated one from the Alexandria database"}, "values": {"magnetic_order": "ferromagnetic", "kind_of_order_is_decided_in_this_method": false, "net_moment_μB_per_formula_unit": 14.0, "magnetisation_T": 0.4, "site_moments_μB": {"Np": 3.45, "V": 2.46, "S1": -0.05, "S2": -0.05}, "spin_polarisation_at_fermi_level_percent": 100, "whole_band_gap_of_the_insulating_spin_eV": 3.19, "with_spin_orbit": {"sizes_of_spin_moments_μB": {"Np": 3.29, "V": 2.47}, "net_spin_moment_μB_per_formula_unit": 13.61}, "without_it_on_the_same_k_points": {"sizes_of_spin_moments_μB": {"Np": 3.45, "V": 2.46}, "net_spin_moment_μB_per_formula_unit": 14.0}, "list_of_orders": [{"order": "spins opposed in none of the Np–Np pairs at 4.00 Å, none of the Np–V pairs at 4.00 Å and all of the Np–Np pairs at 7.65 Å", "energy_meV_per_magnetic_atom": -0.2}, {"order": "parallel spins", "energy_meV_per_magnetic_atom": 0}, {"order": "Np opposed to V (spins opposed in none of the Np–Np pairs at 4.00 Å, all of the Np–V pairs at 4.00 Å and none of the Np–Np pairs at 7.65 Å)", "energy_meV_per_magnetic_atom": 22}]}, "ground_state": {"method": "r²SCAN+rVV10", "program": "dft", "energy_above_hull_meV_per_atom": 20}, "notes_on_the_results": {"notes": ["By their coarse meshes of k-points, the list's energies can be several meV off.", "The magnetic order is undecided, since the lowest states are too close to rank with confidence. One of them has opposed spins and no net moment, and the values are for another.", "No state is clearly lower than this one, of those found from nine collinear starts. The list's distances and energies, per Np or V atom, are from rougher runs with fewer k-points, on the structure relaxed from parallel spins. With the full k-points, and relaxed only where that promised a gain, the best other state lies 0.3 meV per Np or V atom lower. That is so slight that parallel spins are shown by convention. The list leaves out further states, from +22 up.", "The ground state's Fermi level lies about 0.3 eV below a gap of about 0.7 eV, with 1 hole between them for every 16 atoms. It is a half-metal, with its gap in the minority spin. r²SCAN puts the filled 5f levels of neptunium too high and the empty ones too low, which can close a gap, and then makes its magnetic order and spin polarisation unreliable."]}}